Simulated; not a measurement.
{"formula": "Ba12Au6Zn", "space_group": "Im-3", "property": "a calculation that gave no result", "of": {"calculation": "a Mössbauer calculation", "settings": {"element": "Au"}}, "method": {"name": "a Mössbauer calculation, for the crystal as relaxed in r²SCAN", "program": "dft"}, "notes": ["The remaining notes are on the crystal's structure and ground state.", "r²SCAN can give a metal moments that are too large, or that the real one lacks, and can choose the wrong order."], "structure": {"cell": {"a": 11.687}, "sites": [["Ba", "24g", 0, 0.1774, 0.3081], ["Au", "12e", 0.1262, 0, 0.5], ["Zn", "2a", 0, 0, 0]], "relaxed_in": "r²SCAN", "starting_structure": "a calculated one from the Alexandria database"}, "ground_state": {"method": "r²SCAN", "program": "dft", "energy_above_hull_meV_per_atom": 49, "magnetic_order": "ferromagnetic"}, "notes_on_the_results": {"notes": ["The electrons settled in another state when they were calculated again."]}, "run_times": {"this_calculation": ["r²SCAN single point with electric field gradients, 3 runs (19 atoms, spin-polarised, 800 eV cutoff): from 1.9 min (5×5×5 k-mesh) to 7.9 min (256 k-points) on 16 vCPUs, summing to 15 min."]}}